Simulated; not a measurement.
{"formula": "Cu10Ge3", "space_group": "P6_3/m", "property": "relaxed structure and formation energy", "method": {"name": "r²SCAN", "program": "dft", "known_error": "On alloys and other crystals with few anions or none in our tests, it missed measured formation enthalpies by 0.05 eV per atom and volumes by 1.5% on average. Its competing phases and elements may have used any of our builds. Put on one zero, their energies agreed within 0.13 meV per atom in nine of ten, but about one magnetic run in fifty ended in another state."}, "notes": ["A learned potential took the relaxation's first steps, and DFT finished it. No distortion of lower symmetry was looked for, except any that an order of spins or orbitals brings, so the crystal may be unstable against one.", "The hull is built from a list of measured and predicted phases of these elements, in the same method. Most of those were relaxed by a learned potential and then loosely by DFT, which in a few left the potential's cell as it was.", "In our tests the cohesive energies of 22 transition metals missed by 0.4 eV per atom on average, and a compound carries its elements' errors in proportion.", "The states at the Fermi level are averaged over about 0.1 eV.", "A label such as Cu1 counts that element's sites, in the structure's order.", "The formation energy is relative to fcc Cu and diamond Ge."], "values": {"formation_energy_eV_per_atom": 0.055, "energy_above_hull_meV_per_atom": 55, "cohesive_energy_eV_per_atom": 3.84, "band_gap_eV": 0.0, "states_at_fermi_level_per_eV_per_atom": 0.21, "unenhanced_sommerfeld_coefficient_mJ_per_K2_per_mol_of_atoms": 0.5, "density_g_per_cm3": 8.7, "volume_Å3_per_atom": 12.53, "magnetic_order": "none", "dimensions_of_bonding": 3, "is_polar": false, "nearest_neighbours_Å": {"Cu–Cu": 2.44, "Cu–Ge": 2.49}, "neighbours": {"Cu1": "6 Cu at 2.47 Å and 6 Ge at 2.90 Å", "Cu2": "8 Cu (2 at 2.52 and 6 at 2.54 Å) and 3 Ge at 2.53 Å", "Cu3": "8 Cu at 2.44 to 2.55 Å and 3 Ge at 2.65 Å", "Cu4": "8 Cu at 2.47 to 2.69 Å and 4 Ge at 2.49 to 2.80 Å [anticuboctahedron]", "Ge": "13 Cu at 2.49 to 2.90 Å"}, "shortest_distances_of_other_pairs_Å": {"Ge–Ge": 3.84}, "lowest_mixture_of_other_formulas": [{"formula": "Cu", "share_of_atoms": 0.769}, {"formula": "Ge", "share_of_atoms": 0.231}], "energy_above_that_mixture_meV_per_atom": 55}, "structure": {"cell": {"a": 7.091, "c": 7.479}, "sites": [["Cu", "2b", 0, 0, 0], ["Cu", "2c", "1/3", "2/3", 0.25], ["Cu", "4f", "1/3", "2/3", 0.5868], ["Cu", "12i", 0.0262, 0.3503, 0.0819], ["Ge", "6h", 0.3213, 0.3036, 0.25]], "relaxed_in": "r²SCAN", "before_relaxation": {"source": "a guess, made by putting other elements into another crystal's structure, and relaxing or resizing it with learned potentials", "space_group": "P6_3/m", "cell": {"a": 7.06, "c": 7.521}, "sites": [["Cu", "2b", 0, 0, 0], ["Cu", "2c", "1/3", "2/3", 0.25], ["Cu", "4f", "1/3", "2/3", 0.5877], ["Cu", "12i", 0.0268, 0.3508, 0.0815], ["Ge", "6h", 0.3205, 0.3013, 0.25]]}}, "notes_on_the_results": {"notes": ["Another structure of this formula, one built by analogy with a form of Cu₁₀Sn₃, in space group P6_3, lies 19 meV per atom below the crystal. That structure has a formation energy of 0.036 eV per atom and 12.5 Å³ per atom, and is listed with 26 atoms in its primitive cell. On its own mesh of k-points, that structure's gap is zero in r²SCAN.", "The relaxed crystal is itself among the listed phases, one built by analogy.", "No lower state came from starting with parallel spins."]}, "run_times": {"relaxation_and_ground_state": ["The learned potential PET-MAD, first guess at the structure, which DFT may not use (26 atoms): 10 s on 4 vCPUs (Intel Xeon).", "r²SCAN single point, 2 runs (26 atoms): 31 s (5×5×5 k-mesh, light settings) and 37 s (48 k-points, spin-polarised) on 4 vCPUs (Intel Xeon).", "r²SCAN single point, 3 runs (26 atoms): from 15 s (5×5×5 k-mesh, spin-polarised, light settings) to 30 s (7×7×7 k-mesh) on 16 vCPUs (Intel Xeon), summing to 64 s.", "r²SCAN relaxation, 2 runs (26 atoms): 9 s (135 k-points, 5 steps) and 40 s (7×7×7 k-mesh, 6 steps) on 16 vCPUs.", "r²SCAN single point with band energies (26 atoms, 6×6×6 k-mesh, bands at 114 k-points): 86 s on 16 vCPUs (Intel Xeon).", "Together these used 58 vCPU-minutes."]}}